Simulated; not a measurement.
{"formula": "ZnMn2O4", "space_group": "I4_1/amd", "property": "relaxed structure and ground state", "method": {"name": "vdW-DF-cx", "program": "VASP 6.6.1", "in_general": "The crystal is relaxed with density functional theory in VASP, a plane-wave PAW code, using vdW-DF-cx, a nonlocal van der Waals functional, with spin. DFT starts from a learned potential's guess (PET-MAD or PET-OMat) where that lies near the starting structure, and from the starting structure too where the guess goes far. A few collinear magnetic orders are tried wherever a moment survives, and the relaxation keeps the starting symmetry unless such an order lowers it. All this is at 0 K, for perfectly ordered crystals, without zero-point energy, spin–orbit coupling or a Hubbard U. VASP gives the energies, forces and stresses, and our own optimiser moves the atoms and the cell, with the stress corrected for the finite cutoff.", "caveats": ["This functional's exchange is a GGA's, which makes a magnetic insulator's gap far too narrow, or closes it. In our test rev-vdW-DF2 gave NiCl₂ 1.0 eV, where HSE06 gave 4.2."]}, "notes": ["This functional's exchange is a GGA's, which makes a magnetic insulator's gap far too narrow, or closes it. In our test rev-vdW-DF2 gave NiCl₂ 1.0 eV, where HSE06 gave 4.2."], "values": {"volume_Å3_per_atom": 10.66, "density_g_per_cm3": 5.32, "formation_energy_eV_per_atom": -1.706, "band_gap_eV": 0.74, "least_direct_gap_eV": 0.84, "magnetic_order": "antiferromagnetic", "net_spin_moment_μB_per_formula_unit": 0.0, "largest_atomic_spin_moment_μB": 3.07}, "structure": {"origin_choice": 2, "cell": {"a": 5.686, "c": 9.235}, "sites": [["Zn", "4a", 0, 0.75, 0.125], ["Mn", "8d", 0, 0, 0.5], ["O", "16h", 0, 0.024, 0.2552]], "relaxed_in": "vdW-DF-cx", "starting_structure": "a measured one from the Crystallography Open Database", "before_relaxation": {"space_group": "I4_1/amd", "origin_choice": 2, "cell": {"a": 5.722, "c": 9.236}, "sites": [["Zn", "4a", 0, 0.75, 0.125], ["Mn", "8d", 0, 0, 0.5], ["O", "16h", 0, 0.023, 0.261]]}}, "measured": ["Measured at an unlisted temperature: a = 5.722 Å and c = 9.236 Å (Annales de Chimie, page 301, 1972; COD 9012842). The relaxed volume is 1.3% smaller. In the measured cell, the relaxed fractional coordinates put every atom within 0.06 Å of its measured place."], "notes_on_the_results": {"notes": ["Relaxed ZnMn₂O₄: space group I4_1/amd, 14 atoms in the primitive cell, 10.66 Å³ per atom, 5.32 g/cm³", "Neighbours: Zn has 4 O at 1.97 Å [ZnO₄ tetrahedron, angles 105 to 112°]. Mn has 6 O (4 at 1.92 and 2 at 2.26 Å) [MnO₆ octahedron, uneven bonds, angles 84 to 96°]. O has 3 Mn (2 at 1.92 and 1 at 2.26 Å) and 1 Zn at 1.97 Å. The shortest Mn–Mn distance is 2.84 Å, Zn–Mn 3.38 Å and Zn–Zn 3.66 Å.", "Formation energy: −1.706 eV per atom, from hcp Zn (space group P6_3/mmc), antiferromagnetic fcc Mn (space group Fm-3m, not its usual form) and O₂ molecules.", "Magnetism: antiferromagnetic, with no net moment. Spins are opposed in all of the Mn–Mn pairs at 2.84 Å and in half at 3.06 Å. The spins form alternating (110) layers, 2.0 Å apart. The moments within atomic spheres, whose radii are about 0.4 of each atom's shortest bond and so grow with it, are Mn ±3.07, O ±0.04 μB.", "This is the lowest state found from eight collinear starts. On the structure relaxed from parallel spins, rougher runs with fewer k-points give the states these energies in meV per Mn, by the share of Mn–Mn pairs that are opposed: this order (all at 2.85 Å, half at 3.08 Å and all at 5.46 Å), −116; all at 2.85 Å, half at 3.08 Å and none at 5.46 Å, −113; half at 2.85 Å, 3/4 at 3.08 Å and half at 5.46 Å, −88; half at 2.85 Å, half at 3.08 Å and half at 5.46 Å, −73; parallel, 0. With each relaxed and with the full k-points, this state lies 122 meV per Mn below parallel spins. The list leaves out further states, from −63 up.", "This order strains the crystal by up to 0.8%, which is averaged out in the structure above.", "Band gap (vdW-DF-cx): 0.74 eV, indirect, from the zone-boundary point k = (0.5, 0.5, 0) to a point near k = (0.5, 0.48, 0.47). The least direct gap is 0.84 eV, at a point near k = (0.49, 0.48, 0.46). Here k is in the reciprocal axes of the conventional cell."]}, "run_times": {"this_calculation": ["VASP, vdW-DF-cx single point, 9 runs (14 atoms, spin-polarised): from 72 s (32 k-points, light settings) to 3.4 min (128 k-points) on 16 vCPUs, summing to 18 min.", "VASP, vdW-DF-cx single point, 4 runs (28 atoms, 32 k-points, spin-polarised, light settings): 1.9 to 3.5 min each on 32 vCPUs, summing to 11 min.", "The learned potential PET-OMat, finite-difference Hessian to precondition DFT's relaxation, 3 runs (14 atoms): 9 to 14 s each on 4 vCPUs (AMD EPYC), summing to 36 s.", "VASP, vdW-DF-cx relaxation, 3 runs (14 atoms, spin-polarised): from 3.5 min (75 k-points, 3 steps) to 9.1 min (128 k-points, 3 steps) on 16 vCPUs, summing to 20 min.", "VASP, vdW-DF-cx single point with band energies (14 atoms, 128 k-points, bands at 273 k-points, spin-polarised): 14 min on 16 vCPUs (AMD EPYC).", "Together these used 19 vCPU-hours."]}}